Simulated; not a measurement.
{"formula": "MgPt2Cu", "space_group": "I4/mmm", "property": "electric field gradients and quadrupole couplings", "method": {"name": "r²SCAN", "program": "dft", "known_error": "These runs use's own PAW data, which differ from the ground state's."}, "notes": ["The gradients are for atoms at rest. Vzz is the tensor's principal value of largest size. A coupling is the size of eQVzz/h, for the isotope's tabulated quadrupole moment Q (Stone, IAEA, INDC(NDS)-0833, 2021).", "Spin–orbit coupling is left out, which can move the gradients at and beside Pt. In our tests it moved some heavy elements' by next to nothing, and Bi's in Bi₂Se₃ by over half.", "We haven't compared a gradient at Pt with measurement, so the known error doesn't cover it."], "caution": "Some of these results are doubtful; see the notes after them.", "structure": {"cell": {"a": 3.972, "c": 7.312}, "sites": [["Mg", "2a", 0, 0, 0], ["Pt", "4d", 0, 0.5, 0.25], ["Cu", "2b", 0, 0, 0.5]], "relaxed_in": "r²SCAN", "starting_structure": "a calculated one from the Alexandria database"}, "values": {"sites": {"Mg": {"Vzz_1e21_V_per_m2": -0.89, "asymmetry": 0.0, "isotope": "25Mg", "quadrupole_coupling_size_MHz": 4.27, "highest_NQR_line_MHz": 1.28}, "Pt": {"Vzz_1e21_V_per_m2": 17.0, "asymmetry": 0.0, "Vzz_axis": "along c"}, "Cu": {"Vzz_1e21_V_per_m2": -1.95, "asymmetry": 0.0, "isotope": "63Cu", "quadrupole_coupling_size_MHz": 10.3, "highest_NQR_line_MHz": 5.17}}}, "ground_state": {"method": "r²SCAN", "program": "dft", "energy_above_hull_meV_per_atom": 22, "magnetic_order": "none"}, "notes_on_the_results": {"notes": ["By Löwdin's projections in the DFT code, Pt's d orbitals hold 9.29 electrons, and dxy + dx²−y² − (dxz + dyz)/2 − dz² is −0.12, with z along the axis of Vzz. These counts move charge from anions to cations, so they compare only between sites with like neighbours, and to about 0.03 electron. A positive imbalance makes Vzz more positive, but uneven p orbitals, which aren't counted, often outweigh it.", "The gradient at Pt is what is left of large parts that cancel.", "At Mg and Cu, a coarser mesh of k-points may change the gradient by up to a quarter, or by 0.04 × 10²¹ V/m² where it is small.", "The remaining notes are on the crystal's structure and ground state.", "The crystal lies 22 meV per atom above another structure of this formula, one from OQMD in space group P4/mmm."]}, "run_times": {"this_property": ["r²SCAN single point with electric field gradients (4 atoms, 18,000 k-points): 2.2 min on 4 vCPUs (Intel Xeon).", "r²SCAN single point with electric field gradients on a coarser k-mesh as a check (4 atoms, 6,912 k-points): 20 s on 4 vCPUs (Intel Xeon).", "r²SCAN single point (4 atoms, 3,456 k-points): 35 s on 4 vCPUs (Intel Xeon).", "Together these used 12 vCPU-minutes."]}}